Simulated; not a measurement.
{"formula": "SiS2", "space_group": "I2_12_12_1", "property": "refractive index and optical absorption", "method": {"name": "r²SCAN by independent particles, moved to HSE06's gap, without excitons, local fields, phonons or spin–orbit coupling", "program": "dft", "known_error": "In our tests on 54 crystals with direct gaps over 1.2 eV, it missed the refractive index measured below the gap by 3% on average, while Abbe numbers were about a quarter too high, and absorption near the edge was often only half the measured."}, "notes": ["The onsets share the error of HSE06's gap. In our tests on 150 semiconductors to which it gave 1 to 4 eV, HSE06 missed the measured gap by 0.3 eV on average, and was up to about 1 eV too narrow in ionic ones.", "Coordinates of k are in the reciprocal axes of the conventional cell.", "The remaining notes are on the crystal's structure and ground state.", "The gap in r²SCAN is typically 20 to 30% too narrow, by our tests."], "caution": "The crystal's structure or ground state is in some doubt; see the notes after the results.", "structure": {"cell": {"a": 5.188, "b": 5.593, "c": 17.843}, "sites": [["Si", "4c", 0, 0.25, 0.0614], ["Si", "4c", 0, 0.25, 0.8122], ["S", "4a", 0.7284, 0, 0.25], ["S", "4b", 0.25, 0.488, 0], ["S", "8d", 0.237, 0.0214, 0.1282]], "relaxed_in": "r²SCAN", "starting_structure": "a calculated one from the Open Quantum Materials Database"}, "values": {"refractive_index_at_long_wavelengths": 2.28, "electronic_permittivity": 5.2, "refractive_index_at_589_nm": 2.37, "refractive_index_at_589_nm_by_polarisation": {"along a": 2.42, "along b": 2.34, "along c": 2.34}, "birefringence_at_long_wavelengths": 0.069, "birefringence_at_589_nm": 0.079, "abbe_number": 21, "onset_of_direct_absorption_at_1_per_μm_eV": 4.08, "onset_above_band_gap_eV": 0.55, "onset_of_direct_absorption_at_10_per_μm_eV": 4.44, "direct_absorption_at_589_nm_per_μm": 0, "efficiency_of_an_ideal_solar_cell_0.5_μm_thick_by_direct_absorption_percent": 0.0}, "ground_state": {"method": "r²SCAN", "program": "dft", "energy_above_hull_meV_per_atom": 62, "magnetic_order": "none"}, "notes_on_the_results": {"notes": ["Every transition is moved up by 0.68 eV, which makes the least direct gap 3.80 eV, as in HSE06. The band gap in HSE06 is 3.52 eV, and without phonons nothing is absorbed between the two.", "The transition across r²SCAN's least direct gap, at a point near k = (0.06, 0, 1), is weak: its Kane energy 2|p|²/m is 0.02 eV, as a mean over polarisations (0.00 along a, 0.02 along b and 0.04 along c). The first transition at that point whose mean Kane energy is 1 eV or more lies 1.09 eV higher.", "Some polarisation reaches 1 per μm at 4.04 eV, and at 4.16 eV all of them do, a spread of 0.12 eV. By axis, it is first reached at 4.08 eV along a, 4.16 eV along b and 4.04 eV along c.", "Up to 11 eV, the mean ε₂, smoothed by 0.1 eV, has a peak of 9.7 at 6.9 eV.", "The remaining notes are on the crystal's structure and ground state.", "The crystal lies 62 meV per atom above another structure of this formula, one built by analogy with a form of GeS₂, in space group P2_1/c, whose strongest bonds, judged by their lengths, form layers.", "Another structure of this formula, a measured one (COD 1010272) in space group Ibam, whose strongest bonds, judged by their lengths, form chains, lies 60 meV per atom below the crystal."]}, "run_times": {"this_property": ["HSE06 single point with band energies (12 atoms, 48 k-points, bands at 6 k-points): 17 s on 16 vCPUs (AMD EPYC).", "r²SCAN single point with independent-particle optics (12 atoms, 64 k-points, 82 bands, k·p interpolation between the k-points): 38 s on 4 vCPUs (AMD EPYC).", "r²SCAN single point with independent-particle optics (12 atoms, 64 k-points, 1 k-point for the optics, 23 empty bands): 16 s on 4 vCPUs (AMD EPYC).", "Together these used 8.1 vCPU-minutes."]}}